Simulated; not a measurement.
{"formula": "Ag2In2Se3S", "space_group": "C2", "property": "dielectric response", "method": {"name": "r²SCAN perturbation theory for the field, and r²SCAN+rVV10 finite displacements for the vibrations, at 0 K", "program": "dft"}, "notes": ["In our tests on crystals that have gaps under 1.5 eV and no Pb or Bi, the electronic permittivity was up to 40% off.", "The indices and the reflectance, at normal incidence, hold well below the gap and above the vibrations, and the polarisability is by Clausius and Mossotti's relation. A single permittivity is a mean over directions, and the single index and the reflectance follow from the mean electronic permittivity. The principal indices are listed lowest first, and the birefringence is their spread.", "Tensors have x along a and y in the plane of a and b, and a Born tensor is that of the atom at its site's listed position, with a row for each direction of the field. An element's sites are numbered in the structure's order.", "The listed frequencies are harmonic, at Γ and transverse, with each degenerate set given once. Stability away from Γ wasn't calculated.", "The static permittivity is for a cell that keeps its shape, so it leaves out any part from a piezoelectric strain.", "The remaining notes are on the crystal's structure and ground state.", "r²SCAN+rVV10 puts Cu's and Ag's filled d levels too high, so such a compound's gap is typically 0.6 to 1.1 eV too narrow, and can close."], "caution": "Some of these results are doubtful; see the notes after them.", "structure": {"cell": {"a": 13.032, "b": 6.131, "c": 5.966, "beta": 117.44}, "sites": [["Ag", "4c", 0.1118, 0, 0.8065], ["In", "4c", 0.1266, 0.5084, 0.3721], ["Se", "2a", 0, 0.7637, 0], ["Se", "4c", 0.2403, 0.2386, 0.2365], ["S", "2b", 0, 0.292, 0.5]], "relaxed_in": "r²SCAN+rVV10", "starting_structure": "a calculated one, made by putting other elements into a structure from the Materials Project or the Crystallography Open Database and relaxing it with the learned potential PET-OMat"}, "values": {"static_permittivity": 10.9, "electronic_permittivity": 7.71, "ionic_permittivity": 3.18, "refractive_index": 2.78, "principal_refractive_indices": [2.773, 2.775, 2.784], "birefringence": 0.011, "reflectance_below_the_gap": 0.221, "electronic_polarisability_Å3_per_formula_unit": 34.9, "static_permittivity_tensor": [[11.3, 0, 0.4], [0, 10.5, 0], [0.4, 0, 10.9]], "electronic_permittivity_tensor": [[7.74, 0, 0.01], [0, 7.69, 0], [0.01, 0, 7.71]], "born_charges_e": [{"site": "Ag", "mean": 1.17, "tensor": [[1.17, 0.02, -0.1], [-0.01, 1.17, 0.01], [-0.1, -0.09, 1.17]]}, {"site": "In", "mean": 2.87, "tensor": [[2.97, -0.01, 0.05], [-0.03, 2.82, 0.33], [0.11, -0.35, 2.81]]}, {"site": "Se1", "mean": -1.96, "tensor": [[-1.46, 0, -0.12], [0, -1.78, 0], [-0.37, 0, -2.63]]}, {"site": "Se2", "mean": -1.94, "tensor": [[-1.9, 0.56, -0.15], [0.59, -2.14, 0.32], [-0.06, 0.33, -1.79]]}, {"site": "S", "mean": -2.23, "tensor": [[-3.02, 0, 0.52], [0, -1.91, 0], [0.47, 0, -1.75]]}], "infrared_active_frequencies_cm-1": [25, 30, 45, 51, 63, 63, 98, 112, 131, 144, 156, 159, 177, 194, 197, 206, 212, 215, 226, 292, 312], "permittivity_that_each_adds": [0.05, 0.15, 0.05, 0.06, 0.06, 0.0, 0.19, 0.07, 0.02, 0.52, 0.14, 0.01, 0.02, 0.11, 0.71, 0.26, 0.17, 0.19, 0.01, 0.11, 0.29], "other_optical_frequencies_cm-1": [], "highest_polar_longitudinal_frequency_cm-1": 330}, "ground_state": {"method": "r²SCAN+rVV10", "program": "dft", "energy_above_hull_meV_per_atom": 2, "magnetic_order": "none"}, "notes_on_the_results": {"notes": ["The least direct gap is only 0.60 eV in r²SCAN, whose gaps are usually too narrow, so the electronic permittivity and the figures that follow from it may be too large. In our tests r²SCAN's ε∞ was 7% above measurement in GaAs, but 29% in Cu₂O, whose band edge has d states.", "Of the 3.18 that the ions add to the mean permittivity, 0.71 comes from the vibration at 197 cm⁻¹ (kinetic energy 43% In, 40% Se and 14% S), 0.52 from that at 144 cm⁻¹ (69% Se and 26% Ag) and 0.29 from that at 312 cm⁻¹ (89% S and 10% In). The lowest vibration that adds 0.1 or more is at 30 cm⁻¹ (67% Ag and 19% Se), and adds 0.15. The polar vibrations' mean frequency, weighted by what each adds and taken over inverse squares, is 97 cm⁻¹. That leaves out those under 30 cm⁻¹, which together add only 0.05.", "The lowest optical vibration's kinetic energy is 76% Ag and 14% Se, and the highest one's 89% S and 10% In."], "on_the_method": {"known_error": "In our tests against measurements, in r²SCAN, electronic permittivities over 5, in transition metals' compounds, were typically 16% too high (12 crystals), and static ones under 20 in those compounds were 13% off (10, mostly measured at room temperature)."}}, "run_times": {"this_property": ["r²SCAN+rVV10 finite-difference Γ-point phonons with their ground state (8 atoms, 200 k-points): 3.0 min on 16 vCPUs (AMD EPYC).", "r²SCAN DFPT permittivity and Born charges with their ground state (8 atoms, 200 k-points, further k-points of its own for the field's response): 90 s on 16 vCPUs (AMD EPYC).", "Together these used 72 vCPU-minutes."]}}